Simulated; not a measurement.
{"fragment": "NH2", "formula": "H2N", "covered_by": "O*, 12 in the cell, or 10.7 a nm²", "face": "Mo(110)", "about": "Part of a network of reactions for the thermal atomic layer deposition of Mo on itself. The slab was cut from the crystal at rev-vdW-DF2's lattice (a = 3.149 Å), and is 6.7 Å thick, with its lowest 50% of atoms held. In rev-vdW-DF2's tests of this slab with Cl, CO and an adatom, a finer k-mesh than the energies' moved an energy of adsorption by up to 0.03 eV (1.5%), a wider cell (where the site was the same) by 0.02 eV (0.8%), and more held layers by 0.02 eV (0.9%), where the percentages are of those energies' mean size. ", "method": "Plane-wave PAW DFT in our DFT code. rev-vdW-DF2 made the structures and vibrations, from starts that learned potentials proposed, and r²SCAN+rVV10, optB88-vdW and RPBE are single points on those structures. optB88-vdW is close kin to rev-vdW-DF2, so their agreement shows little. RPBE has no dispersion, so it binds large fragments too weakly, to the slab and to each other. A star marks what is adsorbed. Energies are electronic, with no zero-point energy unless they say so. PET-MAD ran with D3 dispersion. The slab is Mo64, with its lowest 32 atoms held, in a cell of 1.12 nm² by 22.5 Å, with a dipole correction. Its k-mesh is 2×2 shifted for structures and 3×3 for energies, which are extrapolated from a Gaussian smearing of 0.2 eV. Each energy had a search for lower electronic states. rev-vdW-DF2's also tested for a magnet, and the other methods have spin only where it found one. In a bond or a structure the slab's atoms are marked (s) and the layer's (l), and z is from the slab's highest atom under the layer alone. Atoms count as bonded within 1.22 times the sum of their covalent radii plus 0.1 Å, and hollows of different stacking aren't told apart. Wavenumbers are with the slab held still, so by the reduced mass the stretch of a bond to one of its atoms is too low, by up to about half where that atom is much the lighter. The layer is held still too, so the stretch of a heavy atom's bond to one of its light atoms can be several times too low. The layer's copies are spectators, and whatever the equation names is added to them. Every structure has that same count, which stay whole on the slab but are arranged anew, and its energy is taken against the layer alone, as its own search arranged it, which needn't be the lowest way. What is added can squeeze the spectators into the rest of a small cell, which can cost more than on a wide face at this coverage. Only a metal atom that is added, bare or in a complex, may bond to spectators, and not if one of its ligands is their like. Any other bond to one counts as another species, and so as another step. Whether such a layer would form, or last at a process's temperature, isn't tested here.", "the_layer_alone_in_rev-vdW-DF2": {"copies_by_their_bonds": {"O to 3 Mo": 11, "O to 4 Mo": 1}}, "known_errors": ["Against 9 binding energies of H, O and small molecules on Ru, Rh and Ir, derived from measurements, the mean absolute error was 0.33 eV (29% of the mean size) in rev-vdW-DF2, 0.49 (43%) in r²SCAN+rVV10, 0.33 (29%) in optB88-vdW and 0.29 (25%) in RPBE. In rev-vdW-DF2, all of them were too strong. RPBE's error is mostly that of NH₃ and two alkanes, which it binds too weakly or not at all. In rev-vdW-DF2, 7 differences between them of over 0.2 eV (0.61 on average) were 25% off, and 100% had the right sign. So rev-vdW-DF2 missed our pass mark (0.2 eV and 25%, with differences under 50% off and 85% right in sign). Trends between faces are barely tested. No measured case had a halogen, a precursor or a large ligand, or was on Mo or a compound.", "That check is of clean faces. Among spectators only two values were checked, water's binding among O on Ru and CO's barrier to burning among O on Rh (with 0.44 of a layer, against the measured 0.5), and the mean absolute error was 0.18 eV (20% of the mean size) in rev-vdW-DF2, 0.33 (37%) in r²SCAN+rVV10, 0.18 (21%) in optB88-vdW and 0.27 (30%) in RPBE. These are too few for a pass.", "A lower arrangement may exist. A fragment that is no step's reactant has seldom had such a start.", "Of 161 random states and tops on covered faces, a search twice as long from another seed found one lower by over 0.1 eV for 29 (18%), by 1.12 eV at most, and only a higher one for 25. It found one for 1 of the 2 that had none.", "In 14 random cases with no spin in the narrower cells, VASP's r²SCAN+rVV10 gave the saddles' heights over their two ends within 0.008 eV of this program's on average (1.0% of their mean size), and 0.04 eV at worst."], "search": "The learned potential PET-MAD relaxed 56 starts, and then 32 changes to the lowest. Some were set aside, as it bonded to a spectator (2 starts). Another learned potential relaxed the lowest again. DFT relaxed 5 of the proposed structures.", "reaction": "NH3(g) → NH2* + 0.5 H2(g)", "its_energy_eV": {"covered": {"rev-vdW-DF2": -1.2, "r²SCAN+rVV10": -1.28, "optB88-vdW": -1.18, "RPBE": -0.57, "range": "0.71 eV, 67% of their mean size (0.10 eV without RPBE)", "signs": "agree"}, "clean": {"rev-vdW-DF2": -1.24, "r²SCAN+rVV10": -1.3, "optB88-vdW": -1.27, "RPBE": -0.73}}, "rise_from_the_clean_face_eV": {"rev-vdW-DF2": 0.04, "r²SCAN+rVV10": 0.02, "optB88-vdW": 0.08, "RPBE": 0.17, "range": "0.15 eV, of values near zero (0.06 eV without RPBE)", "signs": "too near zero to tell"}, "in_rev-vdW-DF2": {"bonded": "N to 2 Mo", "bonded_on_the_clean_face": "N to 2 Mo", "bonds_to_the_slab_Å": {"N1–Mo(s)": [2.14, 2.18]}, "own_bonds_Å": {"N1–H2": 1.03, "N1–H3": 1.03}, "bader_charge_e": -0.37, "bader_charges_e": {"N1": -1.17, "H2": 0.41, "H3": 0.39}, "work_function_eV": {"the_layer_alone": 5.94, "with_it": 5.7}, "wavenumbers_cm-1": "265 336 491 677 725 786 1521 3301 3389", "to_the_nearest_spectators_Å": ["H3–O(l) 2.30", "N1–O(l) 2.57", "N1–O(l) 2.79"], "structure_Å": "N1 0.00 0.00 1.56; H2 -0.07 0.75 2.27; H3 0.07 -0.90 2.06; Mo(s) -1.44 0.55 0.03; Mo(s) 1.29 0.55 -0.06; O(l) 0.69 -2.86 1.03; O(l) -1.10 2.28 1.11; O(l) 1.59 2.24 1.08"}, "run_times": ["a search for a fragment's layers with the learned potential PET-MAD (89 atoms): 1,288 s on 16 vCPUs (AMD EPYC).", "anneals by molecular dynamics, and relaxations with a learned potential, and not DFT (76 atoms): 125 s on one shared H100.", "relaxations with a learned potential, and not DFT, 2 runs (76 to 79 atoms): 2 s each on one shared H100.", "rev-vdW-DF2 relaxation of a slab in our DFT code, 10 runs (76 to 79 atoms): 40 to 99 s each on 16 vCPUs (AMD EPYC).", "rev-vdW-DF2 single point on a slab in our DFT code, with a search for lower electronic states, 3 runs (76 to 79 atoms): 17 to 298 s each on 16 vCPUs (AMD EPYC).", "a search for a fragment's poses with the learned potential PET-MAD (67 atoms): 61 s on 16 vCPUs (AMD EPYC).", "a search for a fragment's poses among spectators with the learned potential PET-MAD (79 atoms): 124 s on 16 vCPUs (AMD EPYC).", "r²SCAN+rVV10 single point on a slab in our DFT code, with a search for lower electronic states, 2 runs (76 to 79 atoms): 117 to 140 s each on 16 vCPUs (AMD EPYC).", "optB88-vdW single point on a slab in our DFT code, with a search for lower electronic states, 2 runs (76 to 79 atoms): 35 to 52 s each on 16 vCPUs (AMD EPYC).", "RPBE single point on a slab in our DFT code, with a search for lower electronic states, 2 runs (76 to 79 atoms): 31 to 44 s each on 16 vCPUs (AMD EPYC).", "rev-vdW-DF2 force constants of an adsorbate by finite differences in our DFT code (79 atoms): 235 s on 16 vCPUs (AMD EPYC)."]}